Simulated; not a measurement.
{"material": "AlN with Y on 16.7% of the cation sites, with the dopants filling adjacent basal planes in turn, stress-free", "series": ["AlN with 8 Y on cation sites, in a cell of 48 formula units, stress-free: the dopants' arrangement changes", "AlN with 8 X on cation sites, in a cell of 48 formula units, with the dopants filling adjacent basal planes in turn, stress-free: the element X changes", "AlN with n Y on cation sites, in a cell of 48 formula units, with the dopants filling adjacent basal planes in turn, stress-free: the number n changes"], "method": "Plane-wave PAW DFT in our DFT code, with static nuclei, in a neutral periodic cell of 48 formula units, Al40Y8N48. Structures were searched with the learned potential PET-MAD, which also proposed the steps, and relaxed on r²SCAN+rVV10's forces at the k-point (¼, ¼, ¼). Values in r²SCAN, PBEsol and LDA are each relaxed again in that functional, on its own lattice, and HSE06's are single points on the r²SCAN+rVV10 structures. Energies, gaps and charges are taken on four k-points that include Γ, after a search for lower electronic states, which also tries spin in the main method, and in the others if the gap is narrow. A gap is between the last filled and the first empty level there, a defect's included. The smooth cutoff is centred at 570 eV, or 510 eV in HSE06. The cell's size and c/a are free, and it keeps its hexagonal or cubic shape. Coordinations are Hoppe's effective ones, with their weighted bond lengths. The layered structure is the wurtzite's own cell, relaxed with each column's mean buckling held at zero, so it needn't be a minimum. Rock salt and zinc blende have a quasi-random arrangement of their own. Two cells' levels are lined up by the mean electrostatic potential at their N atoms. There is no vibrational, surface or interface energy.", "known_errors": ["The checks against measurements give mean differences, for r²SCAN+rVV10 unless another method is named. Our marks were set beforehand. A value's is in brackets, and changes between compositions or stresses have to be within 50% of their size, with 80% going the right way.", "The lattice constant a, against AlScN and GaScN films: 0.8% off on 13 values (mark 1%); the changes are 31% off; 9 of 9 go the right way. This met our marks.", "The ratio c/a, against AlScN, AlBN, GaScN and ZnMgO films: 0.9% off on 20 values (mark 1.5%); the changes are 33% off; 12 of 12 go the right way. This met our marks.", "The HSE06 gap, against AlScN, AlBN, AlYN and ZnMgO films: 12% off on 13 values (mark 10%); the changes are 39% off; 7 of 8 go the right way. This missed our marks.", "The dopant's share past which rock salt is lower than wurtzite, against where it first appears in films: 33% off on 4 values (mark 25%). This missed our marks. It's 49% against 35 to 40% in AlScN, 37% against 58% in ZnMgO, and 19% against 30% in AlCrN.", "Other dopants weren't checked, nor the effects of vacancies or strain.", "VASP's r²SCAN+rVV10 differs by 1% on 7 energies (of 339 meV per formula unit on average).", "In undoped crystals, on 33 energies (of 350 meV per formula unit on average), the differences from the RPA are 3% for r²SCAN+rVV10, 5% for r²SCAN, 9% for PBEsol, 6% for LDA and 4% for HSE06.", "A doped cell's stress-free phases are searched twice, the second time harder. So a lower form may remain.", "Another quasi-random arrangement of the dopants changed 36 energies between phases by 5% on average, and 27 meV per formula unit at most."], "energy_over_the_wurtzite_phase_meV_per_formula_unit": {"layered hexagonal (held flat)": {"r²SCAN+rVV10": 238.6, "r²SCAN": 246.9, "PBEsol": 193.5, "LDA": 195.4, "HSE06": 227.3, "methods_agree_on_the_sign": "yes"}, "rock salt": {"r²SCAN+rVV10": 269.6, "r²SCAN": 311.1, "PBEsol": 181.6, "LDA": 173.0, "HSE06": 263.8, "methods_agree_on_the_sign": "yes"}, "zinc blende": {"r²SCAN+rVV10": -14.0, "r²SCAN": -13.2, "PBEsol": -6.8, "LDA": -7.5, "HSE06": -10.6, "methods_agree_on_the_sign": "yes"}}, "lowest_of_these": {"r²SCAN+rVV10": "zinc blende", "r²SCAN": "zinc blende", "PBEsol": "zinc blende", "LDA": "zinc blende", "HSE06": "zinc blende"}, "changes": {"from": "AlN with Y on 16.7% of the cation sites, stress-free", "the wurtzite phase's own energy, in meV per formula unit": {"r²SCAN+rVV10": 95.8, "r²SCAN": 95.0, "PBEsol": 83.3, "LDA": 85.6, "HSE06": 97.3, "methods_agree_on_the_sign": "yes"}, "the layered hexagonal (held flat) phase's energy over the wurtzite phase's, in meV per formula unit": {"r²SCAN+rVV10": 1.3, "r²SCAN": 1.1, "PBEsol": 2.5, "LDA": 3.4, "HSE06": -2.7, "methods_agree_on_the_sign": "no"}, "the rock salt phase's energy over the wurtzite phase's, in meV per formula unit": {"r²SCAN+rVV10": -95.8, "r²SCAN": -94.9, "PBEsol": -83.3, "LDA": -85.6, "HSE06": -97.3, "methods_agree_on_the_sign": "yes"}, "the zinc blende phase's energy over the wurtzite phase's, in meV per formula unit": {"r²SCAN+rVV10": -95.9, "r²SCAN": -95.0, "PBEsol": -83.4, "LDA": -85.7, "HSE06": -97.3, "methods_agree_on_the_sign": "yes"}, "the wurtzite phase's gap, in eV": {"r²SCAN+rVV10": -0.59, "r²SCAN": -0.58, "PBEsol": -0.51, "LDA": -0.52, "HSE06": -0.64, "methods_agree_on_the_sign": "yes"}, "the wurtzite phase's last filled and first empty levels, in eV": {"HSE06": [0.33, -0.31]}}, "phases": {"wurtzite": {"search": "PET-MAD relaxed 51 starts, of which 51 kept this phase, and r²SCAN+rVV10 refined 2.", "r²SCAN+rVV10": {"a_A": 3.205, "c_A": 5.171, "c_over_a": 1.614, "mean_u": 0.3801, "least_and_most_buckling_of_a_column_A": [0.48, 0.72], "volume_per_cation_site_A3": 23.0, "by_element": {"Al": {"coordination": 4.0, "bond_A": 1.915, "bader_charge_e": 2.49}, "Y": {"coordination": 3.9, "bond_A": 2.148, "bader_charge_e": 1.89}, "N": {"coordination": 3.8, "bond_A": 1.934, "bader_charge_e": -2.39}}}, "r²SCAN": {"a_A": 3.21, "c_A": 5.179}, "PBEsol": {"a_A": 3.212, "c_A": 5.167}, "LDA": {"a_A": 3.186, "c_A": 5.129}, "gap_eV": {"r²SCAN+rVV10": 3.29, "r²SCAN": 3.32, "PBEsol": 2.74, "LDA": 2.89, "HSE06": 4.01}}, "layered hexagonal (held flat)": {"r²SCAN+rVV10": {"a_A": 3.449, "c_A": 4.282, "c_over_a": 1.242, "mean_u": 0.5, "least_and_most_buckling_of_a_column_A": [0.0, 0.0], "volume_per_cation_site_A3": 22.06, "by_element": {"Al": {"coordination": 4.5, "bond_A": 1.983, "bader_charge_e": 2.5}, "Y": {"coordination": 4.6, "bond_A": 2.154, "bader_charge_e": 1.95}, "N": {"coordination": 4.4, "bond_A": 2.0, "bader_charge_e": -2.41}}}, "r²SCAN": {"a_A": 3.454, "c_A": 4.29}, "PBEsol": {"a_A": 3.459, "c_A": 4.268}, "LDA": {"a_A": 3.432, "c_A": 4.231}, "gap_eV": {"r²SCAN+rVV10": 2.87, "r²SCAN": 2.88, "PBEsol": 2.35, "LDA": 2.52, "HSE06": 3.65}, "last_filled_and_first_empty_levels'_shifts_from_the_wurtzite_phase_eV": {"HSE06": [0.51, 0.14]}}, "rock salt": {"search": "PET-MAD relaxed 51 starts, of which 51 kept this phase, and r²SCAN+rVV10 refined 2.", "r²SCAN+rVV10": {"a_A": 4.229, "volume_per_cation_site_A3": 18.9, "by_element": {"Al": {"coordination": 5.5, "bond_A": 2.05, "bader_charge_e": 2.52}, "Y": {"coordination": 5.8, "bond_A": 2.259, "bader_charge_e": 1.98}, "N": {"coordination": 5.4, "bond_A": 2.073, "bader_charge_e": -2.43}}}, "r²SCAN": {"a_A": 4.236}, "PBEsol": {"a_A": 4.23}, "LDA": {"a_A": 4.196}, "gap_eV": {"r²SCAN+rVV10": 2.52, "r²SCAN": 2.58, "PBEsol": 1.96, "LDA": 1.9, "HSE06": 3.28}, "last_filled_and_first_empty_levels'_shifts_from_the_wurtzite_phase_eV": {"HSE06": [0.62, -0.11]}}, "zinc blende": {"search": "PET-MAD relaxed 51 starts, of which 51 kept this phase, and r²SCAN+rVV10 refined 2.", "r²SCAN+rVV10": {"a_A": 4.509, "volume_per_cation_site_A3": 22.91, "by_element": {"Al": {"coordination": 4.0, "bond_A": 1.909, "bader_charge_e": 2.48}, "Y": {"coordination": 4.0, "bond_A": 2.202, "bader_charge_e": 1.95}, "N": {"coordination": 3.7, "bond_A": 1.926, "bader_charge_e": -2.39}}}, "r²SCAN": {"a_A": 4.515}, "PBEsol": {"a_A": 4.514}, "LDA": {"a_A": 4.479}, "gap_eV": {"r²SCAN+rVV10": 3.31, "r²SCAN": 3.35, "PBEsol": 2.8, "LDA": 2.81, "HSE06": 4.03}, "last_filled_and_first_empty_levels'_shifts_from_the_wurtzite_phase_eV": {"HSE06": [-0.38, -0.36]}}}, "r²SCAN+rVV10_structure_of_the_wurtzite_phase": {"cell_A": [[9.615, 0.0, 0.0], [0.0, 11.102, 0.0], [0.0, 0.0, 10.342]], "fractional_positions": {"Al": "0.0005 0.0094 0.9912; 0.1606 0.2467 0.9919; 0.9995 0.1667 0.2456; 0.1667 0.4151 0.2660; 0.9998 0.0043 0.4999; 0.1633 0.2475 0.4995; 0.9994 0.1676 0.7457; 0.1625 0.4109 0.7357; 0.0002 0.6655 0.2741; 0.1656 0.9180 0.2665; 0.9972 0.4964 0.4990; 0.1655 0.7524 0.5020; 0.0003 0.6646 0.7316; 0.1629 0.9220 0.7365; 0.3327 0.1682 0.2647; 0.5005 0.4181 0.2645; 0.3324 0.0018 0.5023; 0.5004 0.2512 0.5010; 0.3297 0.1700 0.7376; 0.5021 0.4191 0.7369; 0.3329 0.6668 0.2740; 0.4996 0.9163 0.2741; 0.3321 0.4981 0.5019; 0.5015 0.7483 0.5035; 0.3313 0.6674 0.7329; 0.5028 0.9173 0.7336; 0.8351 0.2484 0.9923; 0.6671 0.1676 0.2664; 0.8300 0.4150 0.2570; 0.6691 0.0009 0.4998; 0.8361 0.2498 0.4988; 0.6719 0.1675 0.7349; 0.8290 0.4128 0.7413; 0.6687 0.4949 0.9900; 0.6672 0.6652 0.2656; 0.8358 0.9161 0.2664; 0.6679 0.4980 0.5009; 0.8331 0.7502 0.5024; 0.6690 0.6616 0.7372; 0.8381 0.9200 0.7363", "Y": "0.9915 0.4879 0.0026; 0.1606 0.7593 0.0014; 0.3311 0.0072 0.9993; 0.5084 0.2557 0.9968; 0.3258 0.4953 0.9974; 0.5048 0.7433 0.9991; 0.6797 0.0043 0.0043; 0.8378 0.7495 0.9975", "N": "0.0000 0.9980 0.1872; 0.1682 0.2512 0.1876; 0.9992 0.1672 0.4322; 0.1658 0.4129 0.4485; 0.9997 0.0063 0.6809; 0.1620 0.2464 0.6807; 0.9974 0.1702 0.9380; 0.1580 0.3946 0.9149; 0.0002 0.5001 0.2216; 0.1663 0.7495 0.2236; 0.9995 0.6653 0.4560; 0.1641 0.9198 0.4489; 0.9959 0.4956 0.6841; 0.1653 0.7542 0.6847; 0.0040 0.6578 0.9106; 0.1492 0.9346 0.9162; 0.3340 0.9999 0.2204; 0.5003 0.2505 0.2175; 0.3317 0.1687 0.4480; 0.5013 0.4179 0.4478; 0.3333 0.0022 0.6868; 0.5007 0.2506 0.6869; 0.3184 0.1824 0.9187; 0.5131 0.4301 0.9172; 0.3327 0.5012 0.2193; 0.4993 0.7502 0.2215; 0.3326 0.6662 0.4562; 0.4999 0.9164 0.4563; 0.3304 0.4974 0.6864; 0.5029 0.7478 0.6869; 0.3273 0.6692 0.9121; 0.5072 0.9185 0.9137; 0.6665 0.9994 0.2247; 0.8304 0.2493 0.1864; 0.6689 0.1688 0.4491; 0.8299 0.4138 0.4405; 0.6702 0.0012 0.6834; 0.8380 0.2498 0.6815; 0.6879 0.1733 0.9142; 0.8122 0.4016 0.9258; 0.6658 0.5004 0.1885; 0.8347 0.7489 0.2192; 0.6678 0.6637 0.4486; 0.8372 0.9173 0.4487; 0.6686 0.4974 0.6808; 0.8324 0.7514 0.6866; 0.6749 0.6450 0.9173; 0.8564 0.9263 0.9164"}}, "run_times": ["one phase's search with PET-MAD, and its r²SCAN+rVV10 relaxations in our DFT code, 4 runs (96 atoms): 158 to 342 s each on 8 vCPUs (AMD EPYC, Intel Xeon).", "one phase's search with PET-MAD, and its r²SCAN+rVV10 relaxations in our DFT code, 2 runs (96 atoms): 156 to 185 s each on 4 vCPUs (AMD EPYC).", "one route's r²SCAN+rVV10 relaxations and elastic bands in our DFT code, with starts and steps from PET-MAD (96 atoms): 850 s on 8 vCPUs (Intel Xeon).", "r²SCAN+rVV10 single points in our DFT code, with a search for lower electronic states and Bader charges (96 atoms): 466 s on 8 vCPUs (AMD EPYC).", "the phases, bands and saddle relaxed again in r²SCAN, in our DFT code, with steps from PET-MAD (96 atoms): 224 s on 8 vCPUs (AMD EPYC).", "r²SCAN single points in our DFT code, with a search for lower electronic states (96 atoms): 309 s on 8 vCPUs (Intel Xeon).", "the phases, bands and saddle relaxed again in PBEsol, in our DFT code, with steps from PET-MAD (96 atoms): 367 s on 8 vCPUs (AMD EPYC).", "PBEsol single points in our DFT code, with a search for lower electronic states (96 atoms): 74 s on 8 vCPUs (AMD EPYC).", "the phases, bands and saddle relaxed again in LDA, in our DFT code, with steps from PET-MAD (96 atoms): 353 s on 8 vCPUs (AMD EPYC).", "LDA single points in our DFT code, with a search for lower electronic states (96 atoms): 66 s on 8 vCPUs (AMD EPYC).", "HSE06 single points in our DFT code, with a search for lower electronic states (96 atoms): 32 s on one H100."]}